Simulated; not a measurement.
{"film": "amorphous In–Ga–Zn oxide (In:Ga:Zn = 1:1:4)", "defect": "one added H", "method": "Plane-wave PAW DFT in VASP 6.6.1, with the potentials In_d, Ga_d_GW, Zn, O and H, at 450 eV, in a periodic amorphous cell of about 72 metal atoms, made self-consistent at the one k-point (¼, ¼, ¼). Each run begins with a rough one in PBEsol, which in a charged cell gives a BRMIX warning, as it starts from neutral atoms. Every run is a single point at a structure that r²SCAN relaxed in our DFT code, in a cell that a learned potential had quenched. A defect's structure is a minimum from a search about one site. It needn't be the lowest there, nor its charge the stable one. The cell has one defect for about 100 O, and a uniform background cancels any charge. Its O are matched to the perfect film's by the least movement, which also names any vacant site, and a distance from the defect is from the nearest of that site and its H. r²SCAN and LAK are meta-GGAs, and HSE06 is a screened hybrid. A hyperfine coupling, as ESR or ENDOR sees it, is between the cell's one unpaired electron and a nucleus, with the atoms at rest, scalar relativity and no spin–orbit coupling. It has an isotropic (Fermi contact) part and a dipolar one, and its principal values include both. The core's polarisation is included for O, and left out for the metals. The nuclear g-factors are 5.586 for ¹H, −0.758 for ¹⁷O, 1.231 for ¹¹⁵In, 1.344 for ⁶⁹Ga and 0.350 for ⁶⁷Zn, from PySCF's table. An atom's spin is that within its own sphere, so the atoms' spins add up to less than one, and H's small sphere holds only about 37% of a neutral H atom's. The spread is the share of the atoms over which the spin lies, by the participation ratio of their spins' sizes. The pattern's standard deviation is that in field of all the ESR lines together, resolved splittings included, from the couplings of all the cell's In, Ga and H, taken as those isotopes, over all directions, at a g of 2 and in a much greater field. It isn't one line's width, and where one nucleus gives most of it, ESR may see separate lines. In, Ga and Zn count as bonded to O within 2.65, 2.35 and 2.5 Å, and to H within 2.45, 2.2 and 2.25, and H to O within 1.3.", "film's_making": "A learned potential cooled each from a melt, at 10 K/ps from 1,900 to 700 K, at no pressure. 2 more of this film's cells were dropped for beginning to crystallise. r²SCAN relaxed the cells to zero pressure, though a cube keeps a shear stress of about 1 GPa, and aged them: it put a vacancy (neutral, and +2) or a proton at each O, or a hydride beside each metal atom, relaxed, undid that and relaxed again, and kept any form that was over 0.04 eV lower with no O–O or metal–metal bond. A wider search can still find lower ones. A sputtered or ALD film isn't made so, and its structure may differ.", "known_errors": "Such a form is almost never the stable one, and many sites have none. Of about 2,100, 99% lay over the mean of the two neighbouring charges in HSE06, and a neutral H atom by 1.7 to 3.2 eV. In eight small radicals in r²SCAN, each element's largest principal values were on average within 3% of those of PySCF with all electrons. In another, whose spin lies in a p orbital of O, r²SCAN's isotropic part there was 50% too large, and HSE06's 4%. At a Zn with spin in its d shell, the core's term that is left out can exceed the isotropic coupling. In six defects' cells in r²SCAN, four k-points moved the largest isotropic coupling by at most 3%, though in three the gap closed, so a larger cell, which wasn't tried, might not hold the electron so. LAK's and HSE06's values are at r²SCAN's structure, and would differ at their own. No second code has repeated a film.", "lab_check": "Against the largest principal values at ten nuclei, of interstitial Zn in ZnSe, H in CaF₂, muonium in MgO and the radicals ZnH, GaO and InO, HSE06's median miss was 5%, with eight within 30%, which passes our bars of 15% and three quarters. r²SCAN's was 5%, and LAK's 6%. But the only Ga and In among them, in GaO and InO, were 46 and 68% too small in HSE06, 30 and 44% in r²SCAN, and 10 and 12% in LAK. We found no measured coupling of a vacancy, or in a film.", "series": "Hyperfine couplings: added H atoms in amorphous In–Ga–Zn oxide (In:Ga:Zn = 1:1:4)", "cell": {"name": "cell 5, site 79", "atoms_with_no_defect": "In12 Ga12 Zn48 O84", "side_Å": 12.55, "film's_density_g/cm³": 5.7}, "charge": "0", "hydrogen_is": "H on metal", "electrons": "one fewer than O²⁻, OH⁻, H⁻ and H₂ need, as with a neutral H atom or a hole on O", "energy_over_the_mean_of_the_two_neighbouring_charges'_forms_(at_−1,_the_one_that_was_searched_as_H⁻_on_metal)_in_HSE06_in_dft,_which_is_positive_if_this_form_is_never_the_stable_one_eV": 2.03, "spin's_spread": {"r²SCAN": 0.032, "LAK": 0.031, "HSE06": 0.026}, "atom_with_the_most_spin_in_its_sphere": {"r²SCAN": "O 79", "LAK": "O 79", "HSE06": "O 79"}, "nuclei,_which_are_any_H_and_the_atoms_with_the_most_spin_or_contact_density": [{"nucleus": "¹H of atom 156", "neighbours_(and_how_many_O_each_metal_has)": "Zn at 1.76 Å (4 O), Zn at 1.88 Å (5 O); nearest O at 2.26 and 2.57 Å", "spin_in_s,_p_and_d": {"r²SCAN": "0.209 0.000 0.000", "LAK": "0.208 0.000 0.000", "HSE06": "0.230 0.000 0.000"}, "isotropic_coupling_MHz": {"HSE06": 876}, "principal_values_MHz": {"HSE06": [874, 876, 877]}}, {"nucleus": "¹⁷O of atom 79", "neighbours_(and_how_many_O_each_metal_has)": "Zn at 1.97 Å (5 O), Zn at 1.97 Å (4 O), Zn at 2.00 Å (4 O); H at 2.26 Å", "from_the_defect_Å": 2.26, "in_the_perfect_film": "Zn at 1.90 Å (5 O), Zn at 1.90 Å (4 O), Zn at 1.94 Å (4 O)", "moved_from_there_Å": 0.35, "spin_in_s,_p_and_d": {"r²SCAN": "0.008 0.240 0.000", "LAK": "0.009 0.256 0.000", "HSE06": "0.009 0.262 0.000"}, "isotropic_coupling_MHz": {"HSE06": -55}, "principal_values_MHz": {"HSE06": [-6, -7, -154]}}, {"nucleus": "¹⁷O of atom 125", "neighbours_(and_how_many_O_each_metal_has)": "Zn at 2.00 Å (4 O), Zn at 2.00 Å (4 O), Zn at 2.06 Å (4 O), In at 2.25 Å (5 O)", "from_the_defect_Å": 2.62, "in_the_perfect_film": "Zn at 1.97 Å (4 O), Zn at 2.00 Å (4 O), Zn at 2.07 Å (4 O), In at 2.26 Å (5 O)", "moved_from_there_Å": 0.03, "spin_in_s,_p_and_d": {"r²SCAN": "0.003 0.050 0.000", "LAK": "0.003 0.051 0.000", "HSE06": "0.003 0.044 0.000"}, "isotropic_coupling_MHz": {"HSE06": -22.2}, "principal_values_MHz": {"HSE06": [-13.6, -13.9, -39.2]}}, {"nucleus": "⁶⁷Zn of atom 31", "neighbours": "O at 2.00, 2.00, 2.03 and 2.05 Å; H at 1.76 Å; nearest metal Zn at 2.99 Å", "from_the_defect_Å": 1.76, "in_the_perfect_film": "O at 1.90, 1.97, 2.01 and 2.06 Å; nearest metal Zn at 3.04 Å", "moved_from_there_Å": 0.09, "spin_in_s,_p_and_d": {"r²SCAN": "-0.011 -0.001 0.065", "LAK": "-0.011 -0.004 0.068", "HSE06": "-0.011 0.000 0.055"}, "isotropic_coupling_MHz": {"HSE06": -52.1}, "principal_values_MHz": {"HSE06": [-38.7, -52.8, -64.9]}}, {"nucleus": "⁶⁷Zn of atom 42", "neighbours": "O at 1.97, 2.02, 2.03, 2.22 and 2.35 Å; H at 1.88 Å; nearest metal Zn at 2.99 Å", "from_the_defect_Å": 1.88, "in_the_perfect_film": "O at 1.90, 2.00, 2.01, 2.19 and 2.43 Å; nearest metal Zn at 3.02 Å", "moved_from_there_Å": 0.11, "spin_in_s,_p_and_d": {"r²SCAN": "-0.008 -0.004 0.047", "LAK": "-0.009 -0.005 0.049", "HSE06": "-0.009 -0.003 0.038"}, "isotropic_coupling_MHz": {"HSE06": -41.3}, "principal_values_MHz": {"HSE06": [-33.2, -40.9, -49.9]}}, {"nucleus": "⁶⁷Zn of atom 59", "neighbours": "O at 1.91, 1.94, 1.97 and 2.08 Å; nearest metal Zn at 2.92 Å", "from_the_defect_Å": 3.63, "in_the_perfect_film": "O at 1.92, 1.94, 1.95 and 2.10 Å; nearest metal Zn at 2.90 Å", "moved_from_there_Å": 0.09, "spin_in_s,_p_and_d": {"r²SCAN": "-0.001 0.001 0.009", "LAK": "-0.001 0.000 0.009", "HSE06": "-0.001 0.001 0.006"}, "isotropic_coupling_MHz": {"HSE06": -2.9}, "principal_values_MHz": {"HSE06": [-0.7, -3.5, -4.5]}}, {"nucleus": "⁶⁷Zn of atom 58", "neighbours": "O at 2.02, 2.02, 2.02 and 2.02 Å; nearest metal Zn at 2.83 Å", "from_the_defect_Å": 4.18, "in_the_perfect_film": "O at 1.99, 2.00, 2.01 and 2.01 Å; nearest metal Zn at 2.81 Å", "moved_from_there_Å": 0.09, "spin_in_s,_p_and_d": {"r²SCAN": "-0.001 -0.001 0.003", "LAK": "-0.001 -0.001 0.003", "HSE06": "-0.001 -0.001 0.002"}, "isotropic_coupling_MHz": {"HSE06": -4.8}, "principal_values_MHz": {"HSE06": [-4.5, -4.8, -5.3]}}], "ESR_pattern's_standard_deviation_mT": {"whole": {"r²SCAN": 14.5, "LAK": 14.3, "HSE06": 15.7}, "without_the_nucleus_that_adds_most": {"r²SCAN": 1.3, "LAK": 1.3, "HSE06": 1.2}}, "run_times": ["r²SCAN single point with spin, and hyperfine couplings, in VASP (157 atoms): 1,297 s on 16 vCPUs (AMD EPYC).", "LAK single point with spin, and hyperfine couplings, in VASP (157 atoms): 2,117 s on 16 vCPUs (AMD EPYC).", "HSE06 single point with spin, and hyperfine couplings, in VASP (157 atoms): 4,512 s on 32 vCPUs (Intel Xeon)."]}